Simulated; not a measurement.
{"formula": "BaAl4Se7", "space_group": "Pc", "property": "surface energy and band edges", "of": {"face": "(0 0 1)", "terminations": ["half a plane of Al, with BaSe2 at 0.52 Å beneath it as cut", "half a plane of Al, with Se at 2.28 Å beneath it as cut"]}, "method": {"name": "r²SCAN+rVV10 on a slab", "program": "dft"}, "notes": ["The cut leaves half of one plane on each side, and a face that ends in a whole plane can have very different values.", "The slab's two sides differ, so its energy and stress are their means, and any pair of numbers is in the order of the terminations.", "The slab is bare and stoichiometric. A learned potential (PET-OMat) chose its cut.", "The remaining notes are on the crystal's structure and ground state.", "The gap in r²SCAN+rVV10 is typically 20 to 30% too narrow, by our tests."], "caution": "Some of these results are doubtful; see the notes after them.", "values": {"mean_surface_energy_J_per_m2": null, "ionisation_energy_eV": null, "electron_affinity_eV": null}, "structure": {"cell": {"a": 7.652, "b": 6.523, "c": 14.704, "beta": 121.17}, "sites": [["Ba", "2a", 0, 0.1444, 0], ["Al", "2a", 0.0739, 0.3452, 0.3184], ["Al", "2a", 0.3296, 0.1345, 0.8209], ["Al", "2a", 0.559, 0.338, 0.3051], ["Al", "2a", 0.5652, 0.4882, 0.0445], ["Se", "2a", 0.0025, -0.0003, 0.2673], ["Se", "2a", 0.2393, 0.394, 0.5025], ["Se", "2a", 0.2402, 0.4791, 0.739], ["Se", "2a", 0.4703, 0.0125, 0.2253], ["Se", "2a", 0.5596, 0.1358, 0.0061], ["Se", "2a", 0.7481, 0.4745, 0.7401], ["Se", "2a", 0.7788, 0.3522, 0.4913]], "relaxed_in": "r²SCAN+rVV10", "starting_structure": "a measured one from the Crystallography Open Database", "slab": {"atoms": 96, "thickness_A": 25.2, "surface_cell": {"a": 6.52, "b": 15.3, "gamma": 90.0}}}, "ground_state": {"method": "r²SCAN+rVV10", "program": "dft", "energy_above_hull_meV_per_atom": 14, "magnetic_order": "none"}, "notes_on_the_results": {"notes": ["As cut, the slab has an electric field inside, from a polar cut or from charge that passes between its sides, and it wasn't relaxed. Another termination of this face needn't have one. Such a field tilts a slab's levels, and makes its energy depend on its thickness. So its figures are unreliable, and none is given as a value.", "The cut breaks 4.0 Al–Se (2.36 to 2.47 Å) and 4.0 Ba–Se (3.51 to 3.88 Å) bonds per nm², besides 2.0 Ba–Se (4.03 Å) contacts, for the two new faces together."], "on_the_method": {"known_error": "None applies, since it gives no value."}}, "run_times": {"this_property": ["The learned potential PET-OMat, first guess at the structure, which DFT may not use (24 atoms): 13 s on 4 vCPUs (AMD EPYC).", "The learned potential PET-OMat, screening and relaxations of candidate slabs, 7 runs: from 85 s (at most 128 atoms, 1 face) to 4.5 min (at most 128 atoms, 12 faces) on 16 vCPUs, summing to 18 min.", "r²SCAN+rVV10 single point, 35 runs: from 13 s (24 atoms, 24 k-points) to 14 min (144 atoms, 16 k-points, cell with vacuum) on 16 vCPUs (AMD EPYC), summing to 79 min.", "r²SCAN+rVV10 relaxation in a fixed cell, 6 runs (cell with vacuum): from 53 s (48 atoms, 6 k-points, 6 steps) to 4.2 min (72 atoms, 15 k-points, 6 steps) on 16 vCPUs (AMD EPYC), summing to 11 min.", "r²SCAN+rVV10 single point with band energies, 2 runs (72 atoms, bands at 17 k-points, cell with vacuum): 3.2 min (6 k-points) and 6.0 min (32 k-points) on 16 vCPUs (AMD EPYC).", "r²SCAN+rVV10 single point with band energies (24 atoms, 18 k-points, bands at 1 k-point): 26 s on 4 vCPUs (AMD EPYC).", "HSE06 single point with band energies (24 atoms, 18 k-points, bands at 2 k-points): 67 s on 32 vCPUs (AMD EPYC).", "HSE06 single point, 2 runs (48 atoms, cell with vacuum): 69 s (2 k-points) and 6.1 min (6 k-points) on 16 vCPUs (AMD EPYC).", "Together these used 34 vCPU-hours.", "These runs were for 9 cuts of its faces together."]}}